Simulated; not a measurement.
{"formula": "NaCm2F9", "space_group": "Cc", "property": "magnetic ordering temperature, exchange couplings and magnons", "method": {"name": "r²SCAN fit to collinear orders' energies, with a classical Monte Carlo", "program": "The DFT code and UppASD 6.0.2", "known_error": "Our tests had too few crystals with such spins to give its error."}, "notes": ["The couplings are from the energies of collinear orders, with the relaxed crystal held. 24 runs were made, in cells of up to 48 atoms. The k-meshes have 36 to 72 points.", "The Curie–Weiss temperature is much rougher than an ordering temperature, and can have the wrong sign where couplings compete.", "With the same couplings, quantum spins S would have mean-field and Curie–Weiss temperatures (S + 1)/S times as large as these classical ones.", "An element's sites are numbered as they come in the structure.", "The remaining notes are on the crystal's structure and ground state.", "Nearly all the compounds of Cm from which the hull is built are copies of like elements' compounds, so a missing competing phase is likelier than usual.", "A partly filled 5f shell has several states in r²SCAN, and a calculation can end in one that is up to 0.1 eV per atom above the lowest, with another gap and another ranking of the magnetic orders.", "The ground state's moments on curium are the spins alone, without the orbital moments that spin–orbit coupling brings. The real moments on curium, and their order, may be quite different, or they may vanish.", "r²SCAN puts the filled 5f levels of curium too high and the empty ones too low, so the real gap may be much wider than r²SCAN's, as it was by 1.5 to 2 eV in our tests of three dioxides.", "With spin–orbit coupling a gap in r²SCAN is usually too narrow, so it needn't be nearer the real one than the gap without.", "r²SCAN can choose the wrong magnetic order, or give one to a crystal that really has none."], "values": {"curie_temperature_K": null}, "structure": {"cell": {"a": 11.421, "b": 6.945, "c": 8.516, "beta": 104.75}, "sites": [["Na", "4a", 0, 0.1119, 0], ["Cm", "4a", 0.1765, 0.3961, 0.4064], ["Cm", "4a", 0.2752, 0.1062, 0.798], ["F", "4a", 0.1141, 0.1132, 0.2708], ["F", "4a", 0.1192, 0.1724, 0.5674], ["F", "4a", 0.1243, 0.2663, 0.8624], ["F", "4a", 0.1415, 0.4533, 0.1382], ["F", "4a", 0.2982, 0.0479, 0.0589], ["F", "4a", 0.3271, 0.2278, 0.3454], ["F", "4a", 0.3302, 0.3245, 0.6299], ["F", "4a", 0.3352, 0.3961, 0.9221], ["F", "4a", 0.4734, 0.0752, 0.8444]], "relaxed_in": "r²SCAN", "starting_structure": "a guess, made by putting other elements into another crystal's structure, with its cell estimated from like compounds, by learned potentials and a fit to DFT's volumes"}, "ground_state": {"method": "r²SCAN", "program": "dft", "energy_above_hull_meV_per_atom": 0, "magnetic_order": "ferromagnetic"}, "notes_on_the_results": {"notes": ["Because of the f moments of Cm, none of the figures below is given as a value.", "They are fitted to E = −Σ J e·e over pairs of unit vectors, so a positive J favours parallel spins. There are 16 couplings, out to 6.7 Å, which take in those of longer bonds. Of the couplings, 5 are too small to tell from none, and taken as none. The fit misses the energies by 0.32 meV per spin, where those energies span 17 meV per spin. So large a misfit could hide weak couplings that matter, so the results are rough. The spins are Cm1 6.0 and Cm2 6.0 μB, by the orders' net moments. Spin–orbit coupling is left out, and the functional describes the f moments of Cm badly, so what follows may be far from the truth.", "The chief couplings in meV, each with the first atom's number of such neighbours: Cm1–Cm2 +2.54 (1 at 3.82 Å), −1.71 (1 at 3.82 Å), +3.27 (1 at 3.85 Å), +6.00 (1 at 4.44 Å), +0.67 (1 at 5.90 Å), +1.49 (1 at 5.93 Å), +1.07 (1 at 6.16 Å); Cm1–Cm1 +3.66 (2 at 4.50 Å), +0.91 (2 at 6.52 Å); Cm2–Cm2 +0.66 (2 at 4.51 Å), +1.09 (2 at 6.68 Å).", "All of one atom's couplings add up to: Cm1 +22.5, Cm2 +16.8 meV.", "In the model this order is stable against every small turn, so no spiral, canting or other order lies lower.", "In a classical Monte Carlo (UppASD) it orders at 52 K, against 77 K in mean field. The Curie–Weiss temperature is +76 K for these classical spins.", "Magnons, by UppASD's linear spin-wave theory without anisotropy: their band is 12 meV wide, and the stiffness D of ħω = Dq² is 20 meV Å², the geometric mean of three principal values that run from 15 to 31. That is an exchange stiffness A of 0.58 pJ/m."]}, "run_times": {"this_property": ["r²SCAN single point, 24 runs (spin-polarised): from 54 s (24 atoms, 72 k-points) to 17 min (48 atoms, 36 k-points) on 16 vCPUs, summing to 81 min.", "UppASD, classical Heisenberg Monte Carlo temperature scan with the model's ground state and spin waves (4 spins and 22 couplings per cell, supercells of some thousands of spins): 16 s on 16 vCPUs (Intel Xeon).", "Together these used 22 vCPU-hours."]}}